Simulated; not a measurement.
{"formula": "YScSb", "space_group": "P4/nmm", "property": "electric field gradients and quadrupole couplings", "method": {"name": "r²SCAN", "program": "dft", "known_error": "In our tests on 74 crystals, none a known magnet or with a U, 83 quadrupole couplings lay typically 10% from the measured ones, but small ones can be far off, and in four salts with nearly degenerate d orbitals Fe's Mössbauer splittings were mostly 1.6 to 3 times too large."}, "notes": ["The gradients are for atoms at rest. Vzz is the tensor's principal value of largest size. A coupling is the size of eQVzz/h, for the isotope's tabulated quadrupole moment Q (Stone, IAEA, INDC(NDS)-0833, 2021).", "Spin–orbit coupling is left out, which can move the gradients at and beside Sb. In our tests it moved some heavy elements' by next to nothing, and Bi's in Bi₂Se₃ by over half.", "The gradients are those of the magnetic state, whose order, uneven filling of the orbitals or slight distortion can give a site a gradient or an asymmetry that the structure's symmetry forbids. Where it makes a site's atoms differ, the largest is given. An NQR line leaves out the hyperfine field of that order, which would split it."], "caution": "Some of these results are doubtful; see the notes after them.", "values": {"sites": {"Y": {"Vzz_1e21_V_per_m2": -4.76, "asymmetry": 0.0}, "Sc": {"Vzz_1e21_V_per_m2": 0.01}, "Sb": {"Vzz_1e21_V_per_m2": 3.03, "asymmetry": 0.0, "Vzz_axis": "along c (towards a neighbouring Y)", "isotope": "121Sb", "quadrupole_coupling_size_MHz": 39.8, "highest_NQR_line_MHz": 12.0}}}, "structure": {"origin_choice": 2, "cell": {"a": 4.341, "c": 8.187}, "sites": [["Y", "2c", 0.25, 0.25, 0.3498], ["Sc", "2a", 0.75, 0.25, 0], ["Sb", "2c", 0.25, 0.25, 0.7356]], "relaxed_in": "r²SCAN", "starting_structure": "a calculated one from the Materials Cloud three-dimensional crystals database, as copied in the data set Massive Atomic Diversity"}, "ground_state": {"method": "r²SCAN", "program": "dft", "energy_above_hull_meV_per_atom": 0, "magnetic_order": "ferromagnetic", "kind_of_order_is_decided_in_this_method": false}, "notes_on_the_results": {"notes": ["By Löwdin's projections, Sb's p orbital along the axis of Vzz holds 1.33 electrons, and the two across it 1.33 each on average. These counts move charge from anions to cations, so they compare only between sites with like neighbours, and to about 0.03 electron. So small an imbalance says little about the gradient.", "At Y and Sc, a coarser mesh of k-points may change the gradient by up to a quarter, or by 0.04 × 10²¹ V/m² where it is small.", "At Sc the asymmetry comes out as 0.00, and 45Sc's coupling and highest NQR line as 0.029 and 0.006 MHz. Only Vzz is given as a value, and it shows only that the gradient is near zero, since in a metal so small a one may be mostly the k-mesh's noise.", "The remaining notes are on the crystal's structure and ground state.", "Learned potentials relaxed some other structures of this formula and put them higher, and DFT didn't calculate them, so one may still be lower.", "The magnetic order is undecided, since the lowest states are too close to rank with confidence. DFT often gives a metal weak moments that the real one lacks, so this one's may not be real."]}, "run_times": {"this_property": ["r²SCAN single point with electric field gradients, 2 runs (6 atoms, spin-polarised): 41 s (1,210 k-points) and 67 s (2,560 k-points) on 16 vCPUs.", "r²SCAN single point (6 atoms, 576 k-points, spin-polarised): 50 s on 4 vCPUs (Intel Xeon).", "Together these used 32 vCPU-minutes."]}}